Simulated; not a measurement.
{"formula": "Pt5Cu6Au", "space_group": "Cmmm", "property": "Bader charges", "method": {"name": "r²SCAN, with Bader's analysis of the density", "program": "our DFT code", "known_error": "In our tests on over 100 crystals, our DFT code's and VASP's mean charges of an element differed by 0.01 e in the median, and by about 0.3 e at most, in perchlorates, where our DFT code's match a calculation with all the electrons."}, "notes": ["A Bader charge is not an oxidation state: in a salt it's usually smaller, and in an alloy it also counts how the atoms share the space.", "Our own script averages the atoms' charges, and gives any maximum of the density on a bond between two like atoms of a non-metal or metalloid to those atoms.", "Electrons between the atoms, as in an electride, count as an atom's unless the density has a maximum there.", "The values leave out spin–orbit coupling."], "structure": {"cell": {"a": 3.914, "b": 11.742, "c": 7.116}, "sites": [["Pt", "2a", 0, 0, 0], ["Pt", "4i", 0, 0.3339, 0], ["Pt", "4j", 0, 0.332, 0.5], ["Cu", "4l", 0, 0.5, 0.2475], ["Cu", "8n", 0, 0.1681, 0.2476], ["Au", "2d", 0, 0, 0.5]], "relaxed_in": "r²SCAN", "starting_structure": "a calculated one from the Alexandria database"}, "values": {"mean_charges_e": {"Pt": -0.42, "Cu": 0.4, "Au": -0.3}, "mean_basin_volumes_Å3": {"Pt": 17.1, "Cu": 10.2, "Au": 17.0}}, "ground_state": {"method": "r²SCAN", "program": "our DFT code", "energy_above_hull_meV_per_atom": 19, "magnetic_order": "none"}, "run_times": {"this_property": ["Our DFT code, r²SCAN single point with Bader charges (12 atoms, 540 k-points): 93 s on 4 vCPUs (Intel Xeon)."]}}